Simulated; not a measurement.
{"formula": "Pd12CuSn3", "space_group": "P4/mmm", "property": "Bader charges", "method": {"name": "r²SCAN, with Bader's analysis of the density", "program": "our DFT code", "known_error": "In our tests on over 100 crystals, our DFT code's and VASP's mean charges of an element differed by 0.01 e in the median, and by about 0.3 e at most, in perchlorates, where our DFT code's match a calculation with all the electrons."}, "notes": ["Sites are numbered by element in the order of the structure's list, and are given only where an element's atoms differ by 0.05 e or more.", "A Bader charge is not an oxidation state: in a salt it's usually smaller, and in an alloy it also counts how the atoms share the space.", "Our own script averages the atoms' charges, and gives any maximum of the density on a bond between two like atoms of a non-metal or metalloid to those atoms.", "Electrons between the atoms, as in an electride, count as an atom's unless the density has a maximum there.", "The values leave out spin–orbit coupling."], "structure": {"cell": {"a": 3.994, "c": 15.621}, "sites": [["Pd", "1a", 0, 0, 0], ["Pd", "1b", 0, 0, 0.5], ["Pd", "2g", 0, 0, 0.2454], ["Pd", "4i", 0, 0.5, 0.1175], ["Pd", "4i", 0, 0.5, 0.3718], ["Cu", "1c", 0.5, 0.5, 0], ["Sn", "1d", 0.5, 0.5, 0.5], ["Sn", "2h", 0.5, 0.5, 0.2414]], "relaxed_in": "r²SCAN", "starting_structure": "a calculated one from the Alexandria database"}, "values": {"mean_charges_e": {"Pd": -0.25, "Cu": 0.3, "Sn": 0.89}, "charges_of_unlike_sites_e": {"Pd1": -0.12, "Pd2": -0.29, "Pd3": -0.28, "Pd4": -0.22, "Pd5": -0.28}, "mean_basin_volumes_Å3": {"Pd": 16.0, "Cu": 11.6, "Sn": 15.4}}, "ground_state": {"method": "r²SCAN", "program": "our DFT code", "energy_above_hull_meV_per_atom": 29, "magnetic_order": "none"}, "run_times": {"this_property": ["Our DFT code, r²SCAN single point with Bader charges (16 atoms, 864 k-points): 43 s on 16 vCPUs (Intel Xeon)."]}}